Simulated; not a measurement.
{"formula": "Sc2Ti2Ge2C", "space_group": "I4/mmm", "property": "plasma frequency and Fermi velocity", "method": {"name": "r²SCAN", "program": "The DFT code and BoltzTraP2 26.3.1", "known_error": "In our tests on 28 metals, its plasma frequencies missed the measured ones by 13% in the median and were mostly too high, most of all in the magnets Fe and FeSn, at 1.7 and 2.6 times the measured."}, "notes": ["BoltzTraP2 interpolated the bands from 525 irreducible k-points. The sums over the Fermi surface are at 300 K, without spin–orbit coupling. The plasma frequency is Drude's, unscreened. All electrons are taken to have one mean free path λ, which isn't calculated. Correlations that make electrons heavier are left out.", "These are the figures of the magnetic order that is given, and can change much with that order."], "caution": "The crystal's structure or ground state is in some doubt; see the notes after the results.", "values": {"plasma_frequency_eV": 2.34, "rms_fermi_velocity_1e5_m_per_s": 2.6, "resistivity_times_mean_free_path_1e-16_ohm_m2": 26.1, "lowest_plasma_frequency_eV": 2.28, "highest_plasma_frequency_eV": 2.37, "resistivity_times_mean_free_path_along_best_axis_1e-16_ohm_m2": 23.9, "resistivity_times_mean_free_path_along_worst_axis_1e-16_ohm_m2": 31.7, "spin_polarisation_of_current_percent": 23}, "structure": {"cell": {"a": 4.098, "c": 14.139}, "sites": [["Sc", "4e", 0, 0, 0.1639], ["Ti", "4c", 0, 0.5, 0], ["Ge", "4e", 0, 0, 0.3648], ["C", "2a", 0, 0, 0]], "relaxed_in": "r²SCAN", "starting_structure": "a calculated one from the Alexandria database"}, "ground_state": {"method": "r²SCAN", "program": "dft", "energy_above_hull_meV_per_atom": 26, "magnetic_order": "ferromagnetic"}, "notes_on_the_results": {"notes": ["The plasma frequency is 2.37 eV in the ab plane and 2.28 along c, with a root mean square of 2.34.", "The resistivity times λ is 23.9 × 10⁻¹⁶ Ω m² in the ab plane and 31.7 along c, with a harmonic mean of 26.1.", "The mean plasma frequency is 1.84 eV for the majority spin and 1.45 eV for the minority spin, which add in squares. In these sums the two spins have 0.30 and 0.23 states per eV and atom, with root-mean-square velocities of 2.70 and 2.45 × 10⁵ m/s. With one relaxation time, the current's spin polarisation is 23%, in favour of the majority spin.", "The remaining notes are on the crystal's structure and ground state.", "DFT often gives a metal weak moments that the real one lacks, so this one's may not be real."]}, "run_times": {"this_property": ["r²SCAN single point with band energies, 5 runs (7 atoms, 1,152 k-points, spin-polarised): from 11 s (bands at 87 k-points) to 19 s (bands at 320 k-points) on 16 vCPUs (AMD EPYC), summing to 77 s.", "BoltzTraP2, band interpolation and Boltzmann transport, 3 runs (7 atoms, 9 bands): from 4 s (87 irreducible k-points) to 6 s (525 irreducible k-points) on 4 vCPUs (AMD EPYC), summing to 14 s.", "Together these used 21 vCPU-minutes."]}}